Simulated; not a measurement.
{"formula": "La2MoO6", "space_group": "P2_1/c", "property": "a calculation that gave no result", "of": {"calculation": "a search for hops in a learned potential", "settings": {"ion": "O", "by": "interstitial"}}, "method": {"name": "a search for hops in a learned potential, for the crystal as relaxed in r²SCAN", "program": "UPET 0.3.1, and the DFT code"}, "notes": ["The remaining notes are on the crystal's structure and ground state.", "The gap in r²SCAN is typically 20 to 30% too narrow, by our tests."], "caution": "The crystal's structure or ground state is in some doubt; see the notes after the results.", "structure": {"cell": {"a": 5.565, "b": 6.258, "c": 9.153, "beta": 122.11}, "sites": [["La", "4e", 0.2842, 0.0862, 0.7507], ["Mo", "2a", 0, 0, 0], ["O", "4e", 0.094, 0.059, 0.2286], ["O", "4e", 0.2082, 0.7357, 0.0747], ["O", "4e", 0.3372, 0.1481, 0.0482]], "relaxed_in": "r²SCAN", "starting_structure": "a calculated one from the Materials Project"}, "ground_state": {"method": "r²SCAN", "program": "dft", "energy_above_hull_meV_per_atom": 92, "magnetic_order": "none"}, "notes_on_the_results": {"notes": ["No barrier is given for interstitial O, since the search in the learned potential failed to reach the saddle of a hop that may decide the barrier, and a second search, in PET-OMat, gave no sound path either. So DFT had no sound path to calculate. The search ran in the learned potential PET-MAD, in a supercell of 72 atoms that repeats every 11.1 Å, with the crystal's lattice held. The interstitial and its saddles were then relaxed again in a cell of 288 atoms (16.8 Å), whose energies are given. The potential has no notion of charge. The interstitial can rest in several forms. Form A is at (0.25, 0.61, 0.01), with 1 O at 1.48 Å. Form B, which is 0.38 eV higher, is at (0.19, 0.95, 0.27), with 1 Mo at 2.09 Å and 1 O at 1.46 Å. Form C, which is 0.41 eV higher, is at (0.36, 0.04, 0.35), with 1 O at 1.45 Å. Form D, which is 0.46 eV higher, is at (0.84, 0.21, 0.05), with 1 Mo at 2.15 Å and 1 O at 1.43 Å. Energies are counted from the interstitial's lowest form. The interstitial's lowest hops are one from form B to form D, in which 2 atoms move together, by 2.81 and 2.42 Å, with its saddle at 0.97 eV (1.49 in the smaller cell); one from form C to form D, in which 2 atoms move together, by 2.91 and 1.11 Å, at 1.01 eV; one from form A to form B, in which 2 atoms move together, by 2.24 and 1.04 Å, at 1.01 eV; one from form B to form D, in which 2 atoms move together, by 2.24 and 1.11 Å, at 1.02 eV; one from form A to form B, in which 2 atoms move together, by 2.88 and 0.84 Å, at 1.24 eV. Of 40 candidate hops, 6 were followed to a saddle. As the potential relaxes them, without DFT, the hops that it followed to a saddle cross the crystal along [101] at 1.29 eV, which fails a check and may be far off. That figure doesn't count as a value. Halfway along, and roughly relaxed by the potential in the smaller cell, one hop whose saddle wasn't reached lies at 0.36 eV. The search broke down there, so that is no result. Its band had its highest image at 1.13 eV when given up, which is no result either. The search was then repeated with PET-OMat as the potential. As the potential relaxes them, without DFT, the hops that it followed to a saddle cross the crystal in the bc plane at 1.03 eV. That figure doesn't count as a value. Every barrier, place, length and energy here, but the perfect crystal's, comes from structures that the learned potential relaxed and DFT didn't. Fixed settings of the search for hops, unless a run says otherwise: BFGS relaxes the defect's forms to 0.015 eV/Å or for 150 steps, whichever comes first. Each hop is first relaxed halfway along, in up to 5 of the roomiest ways past the atoms in between. Only hops that may bear on a barrier, and a few more, get a band, by one of those ways. Another way gets one only if its middle lies below that band's top, so a lower way can be missed. A band starts with 5 to 9 images between its ends, and has springs of 1 eV/Å² and the improved tangent. FIRE moves it to 0.3 eV/Å or for 25 steps, and then, with its top image climbing and looser limits for the others, to 0.04 eV/Å or for 80 steps. A band that passes a resting place is split there. A top image that hasn't settled is then moved on its own, by BFGS. A hop is given up if its ends relax to other places, if over 0.12 eV/Å is left on its top image, or if an atom jumps over 2.2 Å between images. In a larger cell BFGS relaxes each form and saddle to 0.01 eV/Å or for 110 steps, with a saddle kept from moving along its unstable mode, or along its band if none is found. It counts as lost there if its fastest atom's distance to one of its 4 nearest neighbours changes by over 0.3 Å. Any band still running 120 minutes into the search is stopped, and so is any relaxation at 180 minutes. Fixed settings of the denser bands in PET-MAD: up to 12 hops that still have no saddle, and may decide the easiest path or the barrier that was asked for, get such bands from two starts, and keep the lower. Those have 7 to 35 images between their ends, whatever number the run has set, and springs of 5 eV/Å². FIRE moves them whole for up to 250 steps, and only then do their top images climb, by BFGS. They are given up 220 minutes into the search, and in this potential the search's other two limits on time are 180 minutes longer than usual. Within one search, any second potential only recalculates the energies, with no atom moved, and its figures aren't given here.", "The remaining notes are on the crystal's structure and ground state.", "The crystal lies 92 meV per atom above another structure of this formula, one from the Materials Project in space group I4_1/acd."]}, "run_times": {"this_calculation": ["The learned potential PET-MAD, relaxations and nudged elastic bands for an interstitial's hops, then single points of the smaller cell in PET-OMat (73 atoms, at least 6 paths, minima and saddles relaxed again with 289 atoms): 3.7 h on 16 vCPUs (AMD EPYC).", "The learned potential PET-OMat, relaxations and nudged elastic bands for an interstitial's hops, then single points of the smaller cell in PET-MAD (73 atoms, at least 16 paths, minima and saddles relaxed again with 289 atoms): 3.6 h on 16 vCPUs (AMD EPYC).", "Together these used 116 vCPU-hours."]}}